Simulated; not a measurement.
{"formula": "AuIn2", "space_group": "Fm-3m", "property": "sound speeds, the Debye temperature, and rough estimates of the thermal conductivity", "method": {"name": "Christoffel's equation for sound, starting from the crystal as relaxed in rVV10", "program": "VASP 6.6.1", "run_in": "rVV10", "by_quantity": ["Debye temperature, longitudinal speed of sound, transverse speed of sound: rVV10, from the elastic constants"], "in_general": "The elastic constants, from strained cells in the ground state's own method, give the speeds and the Debye temperature. Cahill's model gives the conductivity of a glass, and Slack's formula a rough one for the crystal, with no scattering calculated and the anharmonicity guessed from Poisson's ratio. In our test on 51 measured crystals, with r²SCAN's elastic constants, Slack's was typically off by a factor of 2.6, either way. The ground state's own program gives the stresses. Our own scripts fit the elastic constants to them, and apply the published formulas."}, "values": {"longitudinal_sound_speed_of_a_polycrystal_in_km/s": 2.76, "shear_sound_speed_of_a_polycrystal_in_km/s": 1.28, "Debye_mean_of_the_sound_speeds_in_km/s": 1.44, "highest_sound_speed_in_any_direction_in_km/s": 2.78, "lowest_sound_speed_in_any_direction_in_km/s": 1.24, "acoustic_impedance_of_a_polycrystal_in_MRayl": 25.3, "Debye_temperature_from_the_elastic_constants_in_K": 145, "least_lattice_thermal_conductivity_at_300_K_by_Cahill's_model_in_W/(m_K)": 0.33, "lattice_thermal_conductivity_at_300_K_by_Slack's_formula_in_W/(m_K)": null}, "structure": {"cell": {"a": 6.768}, "sites": [["Au", "4a", 0, 0, 0], ["In", "8c", 0.25, 0.25, 0.25]], "relaxed_in": "rVV10", "starting_structure": "a measured one from the Crystallography Open Database"}, "notes_on_the_results": {"notes": ["Sound, from the elastic constants by VASP's rVV10: in a polycrystal 2.76 km/s lengthwise and 1.28 in shear, from a bulk modulus of 50.0 GPa, a shear modulus of 14.9 GPa and a density of 9.14 g/cm³. Its acoustic impedance is 25.3 MRayl.", "The three waves' speeds in km/s are 2.74, 1.30 and 1.30 along a. Over all directions they range from 1.24 to 2.78.", "Debye temperature: 145 K, from a mean speed of 1.44 km/s, which is over the single crystal's directions and weights the slowest waves most.", "Cahill's model gives 0.33 W/(m K) at 300 K for the conductivity that its lattice would have as a glass, which is roughly the least that it could have.", "In rVV10 it is a metal, whose electrons carry and scatter heat, so Slack's estimate is left out."]}, "run_times": {"this_calculation": ["The learned potential PET-OMat, finite-difference Hessian to precondition DFT's relaxation, 2 runs (3 atoms): 9 to 11 s each on 4 vCPUs (Intel Xeon).", "VASP, rVV10 relaxation in a fixed cell for the elastic constants, 2 runs (3 atoms, 16×16×16 k-mesh, 3 steps): 6.4 to 8.1 min each on 16 vCPUs (Intel Xeon).", "Together these used 3.9 vCPU-hours."]}}